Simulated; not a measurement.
{"formula": "AlB2", "space_group": "P6/mmm", "property": "surface energy and work function", "of": {"face": "(0 0 0 1)", "terminations": ["Al, with 2 B at 1.63 Å beneath it as cut", "2 B, with Al at 1.64 Å beneath it as cut"]}, "method": {"name": "r²SCAN on a slab", "program": "dft", "known_error": "In our r²SCAN tests, work functions were 0.2 eV too low on average and up to 0.7 (37 faces of 16 crystals), and five elements' mean surface energies within 21% of measurement; compounds' are untested."}, "notes": ["The surface stress is rough: in our test on one face of a metal, it went from 0.8 to 1.9 N/m with the mesh and the thickness.", "The cut breaks 77.3 Al–B (2.38 Å) bonds per nm², for the two new faces together.", "The slab's two sides differ, so its energy and stress are their means, and any pair of numbers is in the order of the terminations.", "The slab is bare and stoichiometric. A learned potential (PET-OMat) chose its cut and starting positions, from which r²SCAN relaxed it, with its middle held. A reconstruction may have been missed, and no other thickness was tried."], "values": {"mean_surface_energy_J_per_m2": 1.35, "work_function_eV": [4.44, 6.0], "mean_tensile_surface_stress_averaged_over_directions_N_per_m": 2.0, "outer_atoms_move_out_from_slab_middle_A": [{"Al": 0.14}, {"B": -0.08}]}, "structure": {"cell": {"a": 2.993, "c": 3.269}, "sites": [["Al", "1a", 0, 0, 0], ["B", "2d", "1/3", "2/3", 0.5]], "relaxed_in": "r²SCAN", "starting_structure": "a calculated one from the Materials Project", "slab": {"atoms": 15, "thickness_A": 16.3, "surface_cell": {"a": 2.99, "b": 2.99, "gamma": 120.0}}}, "ground_state": {"method": "r²SCAN", "program": "dft", "energy_above_hull_meV_per_atom": 18, "magnetic_order": "none"}, "notes_on_the_results": {"notes": ["Another cut of this face gives 1.04 J/m²."]}, "run_times": {"this_property": ["The learned potential PET-OMat, screening and relaxations of candidate slabs, 3 runs (at most 112 atoms): from 21 s (1 face) to 96 s (12 faces) on 16 vCPUs (Intel Xeon), summing to 2.3 min.", "r²SCAN relaxation in a fixed cell, 4 runs (cell with vacuum): from 15 s (15 atoms, 169 k-points, 4 steps) to 1.7 min (36 atoms, 78 k-points, 6 steps) on 16 vCPUs (AMD EPYC), summing to 3.1 min.", "r²SCAN single point, 4 runs: from 1 s (3 atoms, 7,220 k-points) to 14 s (3 atoms, 11,552 k-points) on 4 vCPUs (AMD EPYC), summing to 31 s.", "r²SCAN single point, 4 runs: from 2 s (6 atoms, 4,180 k-points) to 29 s (36 atoms, 171 k-points, cell with vacuum) on 16 vCPUs (AMD EPYC), summing to 48 s.", "Together these used 1.7 vCPU-hours.", "These runs were for 4 cuts of its faces together."]}}